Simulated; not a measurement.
{"formula": "AgZnAsO4", "space_group": "I-4", "property": "lattice thermal conductivity", "of": {"temperature_K": 300}, "method": {"name": "the phonons' Boltzmann equation with three-phonon, four-phonon and isotope scattering, and wave-like tunnelling between branches, on forces from r²SCAN", "program": "The DFT code, phono3py 4.13 and FourPhonon 1.3, with our own scripts for the force constants", "known_error": "In our tests near 300 K, some in PBEsol, crystals that were too anharmonic for this method or had imaginary modes came out at 0.3 to 4 times the measured value."}, "notes": ["The crystal is taken as perfectly ordered, and any mixing of its elements on one kind of site, as in a solid solution, would usually lower the conductivity, and greatly if their masses differ widely.", "Wavevectors q are in the reciprocal axes of the conventional cell.", "The remaining notes are on the crystal's structure and ground state.", "r²SCAN puts Cu's and Ag's filled d levels too high, so such a compound's gap is typically 0.8 to 1.5 eV too narrow, and can close."], "caution": "Some of these results are doubtful; see the notes after them.", "values": {"conductivity_W_per_m_K": null}, "structure": {"cell": {"a": 5.048, "c": 8.002}, "sites": [["Ag", "2a", 0, 0, 0], ["Zn", "2c", 0, 0.5, 0.25], ["As", "2b", 0, 0, 0.5], ["O", "8g", 0.1661, 0.2216, 0.3805]], "relaxed_in": "r²SCAN", "starting_structure": "a calculated one from the Alexandria database"}, "ground_state": {"method": "r²SCAN", "program": "dft", "energy_above_hull_meV_per_atom": 19, "magnetic_order": "none"}, "notes_on_the_results": {"notes": ["The conductivity isn't settled, since at 300 K the calculated widths of its phonons are on average 8.8% of their frequencies, and we trust this perturbation theory only up to 8%. Without four-phonon scattering, whose calculated rates are unsure once they are so high, the mean width would be 5.7%. The fitted force constants give no imaginary phonon.", "The solution itself came to 1.04 W/(m K), as a mean over directions. That and the figures below may be far off, and count as no values. In our tests, crystals that were too anharmonic mostly came out at 0.4 to 0.9 times their measured conductivities, but CuI at 4 times. The force constants were fitted to the forces in 206 randomly displaced supercells, with Born charges found by perturbation theory with r²SCAN.", "By direction, the solution came to 1.15 W/(m K) in the plane of a and b, and 0.82 along c.", "The heat capacity is 2.20 MJ/(m³ K). In displacements as large as classical thermal motion's, the cubic forces are 17% of the harmonic ones. The strongest bonds set that figure, which says little of a loosely held atom. Over all the modes, most of which carry little heat, the phonons' widths are on average 8.8% of their frequencies, and would be 5.7% without four-phonon scattering. Four-phonon collisions make 38% of the scattering of those that carry the heat.", "Half of the heat is carried by phonons below 40 cm⁻¹, and nine tenths below 124, in a spectrum that reaches 864 and whose widest gap runs from 504 to 784. Half is carried by free paths of over 4.0 nm, in modes that hold 1.9% of the heat capacity. Half is carried by phonons that are faster than 1.6 km/s, and half by those that live longer than 2.8 ps. These medians follow whichever modes still carry the heat, so more scattering can raise them.", "By frequency, in steps of 20 cm⁻¹ from zero, the shares of the heat are 27, 23, 16, 11, 7, 5, 1, 2 and 3%, with 5% above 180. By branch, counted from the lowest at each wavevector, the first 6 carry 21, 31, 17, 7, 4 and 10%, and the other 15 together 10%.", "These are the 8 modes with the largest shares of the heat on this mesh of 1,694 wavevectors, each with its number of equivalent wavevectors, its frequency, speed and lifetime, and their joint share: branch 2 at q = (1/11, 0, 0), ×4, 12 cm⁻¹, 2.1 km/s, 55 ps, 5.7%; branch 3 at q = (1/11, 0, 0), ×4, 24 cm⁻¹, 3.9 km/s, 9.2 ps, 3.2%; branch 1 at q = (1/11, 0, 0), ×4, 8 cm⁻¹, 1.6 km/s, 49 ps, 3.1%; branch 2 at q = (1/11, 0, 1/7), ×8, 19 cm⁻¹, 2.5 km/s, 9.8 ps, 2.5%; branch 1 at q = (0, 0, 1/7), ×2, 10 cm⁻¹, 1.7 km/s, 63 ps, 2.2%; branch 2 at q = (0, 0, 1/7), ×2, 10 cm⁻¹, 1.7 km/s, 63 ps, 2.2%; branch 3 at q = (1/11, 1/11, 0), ×4, 34 cm⁻¹, 3.9 km/s, 6.3 ps, 1.9%; branch 3 at q = (1/11, 0, 1/7), ×8, 32 cm⁻¹, 3.9 km/s, 3.1 ps, 1.9%. The modes nearest Γ also stand for the longer waves that the mesh misses, so their shares, and those of the lowest frequencies, depend on the mesh. The four-phonon rates are sampled at random, so the lifetime and share of a mode that is scattered mostly that way can be far off.", "It would be 62% higher without four-phonon scattering, the same with one isotope of each element, and the same by relaxation times, which treat every collision as resisting the flow. Tunnelling between modes gives 27% of it, or 0.29 W/(m K), which is left out of the shares of the heat above. Our own correction for the longest sound waves, which phono3py's mesh samples poorly, gives 8% of the conductivity. In grains of 100 nm, whose walls scatter every phonon, it is 0.93 W/(m K), or 89% as much. That includes 0.29 W/(m K) of tunnelling, which was calculated again with the walls' scattering added to the modes' widths. Of the heat in those grains, tunnelling aside, half is carried below 48 cm⁻¹ and nine tenths below 156, and the lowest three branches carry 64%. With tunnelling, the conductivity within such a grain is 1.03 W/(m K) along a, 1.03 along b and 0.73 along c. Tunnelling isn't calculated again for the mean values without four-phonon scattering and with one isotope of each element, but is held at 0.29 W/(m K).", "By the fitted force constants, the lowest optical mode at Γ is 53 cm⁻¹, moving the atoms mostly along c, with 65% of its kinetic energy on Ag, 16% on As and 10% on O; and the lowest mode of the waves that double the cell, at q = (1/2, 0, 1/2), is 16 cm⁻¹, moving the atoms mostly along c, with 61% of its kinetic energy on Ag, 15% on Zn, 13% on O and 11% on As. Under 40 cm⁻¹ the fit can be off by tens of cm⁻¹, and can hide a weak instability. A mode can be low because its atoms are heavy, so these shares needn't show which atom is held most loosely.", "At 300 K its phonons are strongly damped. Heat then also shifts their frequencies, which is left out, and can change the value by a third or more.", "A separate calculation of its harmonic spectrum, by frozen waves, found no imaginary mode at its own wavevectors."]}, "run_times": {"this_property": ["Drawing of randomly displaced supercells: 2 s on 4 vCPUs (AMD EPYC).", "r²SCAN single point, 182 runs: from 7 s (21 atoms, 16 k-points) to 29 s (35 atoms, 12 k-points) on 4 vCPUs (AMD EPYC), summing to 48 min.", "r²SCAN single point, 28 runs: from 5 s to 20 s (both of those: 35 atoms, 16 k-points) on 16 vCPUs, summing to 4.7 min.", "r²SCAN DFPT permittivity and Born charges with their ground state (7 atoms, 144 k-points, further k-points of its own for the field's response): 21 s on 16 vCPUs (AMD EPYC).", "phono3py and FourPhonon, phonon Boltzmann transport with three-phonon scattering and randomly sampled four-phonon processes, after a fit of force constants to given forces (7 atoms, 1,694 three-phonon q-points): 4.0 min on 16 vCPUs (AMD EPYC).", "Together these used 5.6 vCPU-hours."]}}